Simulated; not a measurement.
{"formula": "CrMn2Fe6", "space_group": "C2/m", "property": "electric field gradients and quadrupole couplings", "method": {"name": "r²SCAN", "program": "dft", "known_error": "In our tests on 74 crystals, none a known magnet or with a U, 83 quadrupole couplings lay typically 10% from the measured ones, but small ones can be far off, and in four salts with nearly degenerate d orbitals Fe's Mössbauer splittings were mostly 1.6 to 3 times too large."}, "notes": ["The gradients are for atoms at rest. Vzz is the tensor's principal value of largest size. A coupling is the size of eQVzz/h, for the isotope's tabulated quadrupole moment Q (Stone, IAEA, INDC(NDS)-0833, 2021). A site's number counts its element's sites in the structure's order.", "At Cr, Fe1, Fe2 and Fe3, a coarser mesh of k-points may change the gradient by up to a quarter, or by 0.04 × 10²¹ V/m² where it is small.", "The gradients are those of the magnetic state, whose order, uneven filling of the orbitals or slight distortion can give a site a gradient or an asymmetry that the structure's symmetry forbids. Where it makes a site's atoms differ, the largest is given. An NQR line leaves out the hyperfine field of that order, which would split it.", "The remaining notes are on the crystal's structure and ground state.", "r²SCAN puts the magnetic metals Cr, Fe and Co too low in energy beside many of their compounds, so one that has been made can seem unstable, most of all where that element is among its competing phases.", "r²SCAN can give a metal moments that are too large, or that the real one lacks, and can choose the wrong order."], "structure": {"cell": {"a": 12.015, "b": 4.157, "c": 4.795, "beta": 112.25}, "sites": [["Cr", "2a", 0, 0, 0], ["Mn", "4i", 0.1154, 0, 0.5569], ["Fe", "4i", 0.2301, 0, 0.1296], ["Fe", "4i", 0.3346, 0, 0.6734], ["Fe", "4i", 0.4474, 0, 0.2289]], "relaxed_in": "r²SCAN", "starting_structure": "a calculated one from the Alexandria database"}, "values": {"sites": {"Cr": {"Vzz_1e21_V_per_m2": 0.59, "asymmetry": 0.18, "isotope": "53Cr", "quadrupole_coupling_size_MHz": 2.15, "highest_NQR_line_MHz": 1.08}, "Mn": {"Vzz_1e21_V_per_m2": 1.77, "asymmetry": 0.55, "Vzz_axis": "at 85° to its shortest bond (to Fe)", "isotope": "55Mn", "quadrupole_coupling_size_MHz": 14.1, "highest_NQR_line_MHz": 4.03}, "Fe1": {"Vzz_1e21_V_per_m2": 1.83, "asymmetry": 0.31}, "Fe2": {"Vzz_1e21_V_per_m2": 1.98, "asymmetry": 0.36}, "Fe3": {"Vzz_1e21_V_per_m2": 3.45, "asymmetry": 0.69}}}, "ground_state": {"method": "r²SCAN", "program": "dft", "energy_above_hull_meV_per_atom": 76, "magnetic_order": "ferrimagnetic"}, "notes_on_the_results": {"notes": ["By Löwdin's projections, Mn's d orbitals hold 5.79 electrons, and dxy + dx²−y² − (dxz + dyz)/2 − dz² is +0.03, with z along the axis of Vzz. These counts move charge from anions to cations, so they compare only between sites with like neighbours, and to about 0.03 electron. A positive imbalance makes Vzz more positive, but uneven p orbitals, which aren't counted, often outweigh it."]}, "run_times": {"this_property": ["r²SCAN single point with electric field gradients, 2 runs (9 atoms, spin-polarised): 2.8 min (1,755 k-points) and 5.7 min (3,840 k-points) on 16 vCPUs.", "r²SCAN single point (9 atoms, 880 k-points, spin-polarised): 78 s on 16 vCPUs (AMD EPYC).", "Together these used 2.6 vCPU-hours."]}}